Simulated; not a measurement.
{"formula": "La2ScTaO7", "space_group": "Imma", "property": "Seebeck coefficient against doping and temperature", "of": {"carriers": "electrons"}, "method": {"name": "Boltzmann equation at a constant relaxation time, on r²SCAN's bands with spin–orbit coupling", "program": "The DFT code and BoltzTraP2 26.3.1", "known_error": "In our only tests with gaps over 1 eV in r²SCAN, on three oxides and TiCoSb, whose gaps reach 2.2 eV, it fell short of all 14 measured coefficients, typically by a third."}, "notes": ["BoltzTraP2 interpolated the bands from 96 k-points that symmetry leaves distinct, and misses further points near the edges by about 1 meV.", "Each mass is that of one parabolic band with as many electrons and the same conductivity or Seebeck coefficient.", "The values without an axis are for grains of all orientations side by side.", "While one sign of carrier conducts, the coefficient depends on how the relaxation time changes with energy, and not on its length. The second set of values has scattering in proportion to the density of states, which in doped crystals missed measurements by more, nearly always falling short, and sometimes had the wrong sign.", "The highest power factor is sought among the dopings of 10¹⁷ to 10²¹ per cm³ that give the coefficient the carriers' own sign, and leave the Fermi level within 0.5 eV of the gap.", "Doping only moves the Fermi level in the static crystal's bands, which is crude at 10²¹ per cm³. Phonon drag and polarons are left out, and whether the crystal can be so doped or so heated isn't calculated.", "The remaining notes are on the crystal's structure and ground state.", "In a wide-gap oxide of Ti, V, Nb, Ta, Mo or W, the gap in r²SCAN is typically 0 to 15% below the measured edge of absorption, by our tests."], "values": {"net_doping_per_cm3": [1e+18, 1e+19, 1e+20, 1e+21], "seebeck_coefficient_microvolt_per_K": {"300 K": [-630, -432, -241, -66], "600 K": [-701, -502, -305, -113], "900 K": [-736, -538, -339, -143]}, "seebeck_coefficient_with_scattering_by_density_of_states_microvolt_per_K": {"300 K": [-538, -342, -170, -44], "600 K": [-649, -452, -258, -78], "900 K": [-696, -497, -300, -107]}, "seebeck_coefficient_by_axis_microvolt_per_K": {"a": {"300 K": [-631, -434, -243, -61], "600 K": [-696, -498, -300, -103], "900 K": [-728, -530, -332, -133]}, "b": {"300 K": [-634, -436, -245, -72], "600 K": [-707, -509, -311, -120], "900 K": [-742, -543, -345, -148]}, "c": {"300 K": [-616, -418, -227, -44], "600 K": [-680, -482, -284, -88], "900 K": [-716, -518, -319, -123]}}, "conductivity_over_relaxation_time_1e18_per_ohm_m_s": {"300 K": [0.017, 0.17, 1.6, 13], "600 K": [0.013, 0.13, 1.2, 10], "900 K": [0.0097, 0.097, 0.95, 7.9]}, "conductivity_over_relaxation_time_by_axis_1e18_per_ohm_m_s": {"a": {"300 K": [0.0053, 0.053, 0.51, 4.0], "600 K": [0.004, 0.04, 0.39, 3.1], "900 K": [0.0029, 0.029, 0.29, 2.3]}, "b": {"300 K": [0.034, 0.34, 3.3, 27], "600 K": [0.027, 0.27, 2.7, 23], "900 K": [0.021, 0.21, 2.1, 18]}, "c": {"300 K": [0.011, 0.11, 1.0, 6.6], "600 K": [0.0071, 0.071, 0.69, 4.9], "900 K": [0.0049, 0.049, 0.48, 3.6]}}, "fermi_level_above_the_conduction_band_bottom_eV": {"300 K": [-0.12, -0.06, 0.01, 0.11], "600 K": [-0.3, -0.18, -0.06, 0.09], "900 K": [-0.51, -0.33, -0.15, 0.05]}, "conductivity_mass_in_electron_masses": {"300 K": [1.7, 1.7, 1.8, 2.2], "600 K": [2.2, 2.2, 2.3, 2.8], "900 K": [2.9, 2.9, 3.0, 3.6]}, "seebeck_mass_in_electron_masses": {"300 K": [2.9, 2.9, 2.9, 2.2], "600 K": [2.5, 2.5, 2.5, 2.1], "900 K": [2.2, 2.2, 2.2, 1.9]}, "highest_power_factor_over_relaxation_time_1e10_W_per_m_K2_s": {"300 K": 11, "600 K": 16, "900 K": 18}, "doping_at_that_power_factor_per_cm3": {"300 K": 3e+20, "600 K": 4e+20, "900 K": 6e+20}, "seebeck_coefficient_at_that_power_factor_microvolt_per_K": {"300 K": -168, "600 K": -185, "900 K": -192}, "gap_of_these_bands_eV": 3.89}, "structure": {"cell": {"a": 7.511, "b": 7.59, "c": 10.667}, "sites": [["La", "4a", 0, 0, 0], ["La", "4c", 0.25, 0.25, 0.25], ["Sc", "4d", 0.25, 0.25, 0.75], ["Ta", "4b", 0, 0, 0.5], ["O", "4e", 0, 0.25, 0.1281], ["O", "4e", 0, 0.25, 0.4371], ["O", "4e", 0, 0.25, 0.8415], ["O", "16j", 0.1931, 0.0375, 0.624]], "relaxed_in": "r²SCAN", "starting_structure": "a guess, made by putting other elements into another crystal's structure, and relaxing or resizing it with learned potentials"}, "ground_state": {"method": "r²SCAN", "program": "dft", "energy_above_hull_meV_per_atom": 0, "magnetic_order": "none"}, "notes_on_the_results": {"notes": ["The bands have a gap of 3.89 eV, against a gap of 3.97 eV without spin–orbit coupling. r²SCAN puts empty f bands too low and filled ones too high, so these results would be unreliable if the narrow f bands of La lay near a band edge, which this calculation doesn't tell.", "Within 0.3 eV of their bottom, the conduction bands have minima at Γ (one valley) and at Γ (one valley, 0.16 eV higher)."]}, "run_times": {"this_property": ["r²SCAN+SOC single point with band energies, 3 runs (22 atoms, 3×3×3 k-mesh): from 12 s (bands at 4 k-points) to 41 s (bands at 97 k-points) on 16 vCPUs (AMD EPYC), summing to 75 s.", "BoltzTraP2, band interpolation and Boltzmann transport (22 atoms, 21 bands, 96 irreducible k-points): 6 s on 4 vCPUs (Intel Xeon).", "BoltzTraP2, band interpolation and search for valleys (22 atoms, 21 bands, 96 irreducible k-points): 2 s on 4 vCPUs (Intel Xeon).", "Together these used 21 vCPU-minutes."]}}